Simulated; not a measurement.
{"formula": "Sc4RuPd2Sn", "space_group": "R-3m", "property": "Mössbauer parameters", "of": {"nucleus": "119Sn"}, "method": {"name": "r²SCAN", "program": "dft", "known_error": "In our tests its isomer shifts missed 27 measured ones by 0.12 mm/s on average, and its splittings were typically a quarter off, and too large for tin(II)."}, "notes": ["The parameters are for atoms at rest. Velocities are for the γ ray of 23.87 keV. The splitting has the sign of eQVzz, for the excited level's tabulated quadrupole moment Q of −132 mb (Stone, IAEA, INDC(NDS)-0833, 2021).", "The isomer shift is against CaSnO₃ or SnO₂, from the density at the nucleus by a straight line that is fitted to the measured shifts of 27 sites. How well it ranks similar crystals hasn't been tested.", "Spin–orbit coupling is left out, which can move the gradients at and beside Sn. In our tests it moved some heavy elements' by next to nothing, and Bi's in Bi₂Se₃ by over half."], "values": {"sites": {"Sn": {"isomer_shift_mm_per_s": 1.9, "quadrupole_splitting_mm_per_s": 0.01, "Vzz_1e21_V_per_m2": -0.086, "asymmetry": 0, "Vzz_axis": "along c (towards a neighbouring Sc)"}}}, "structure": {"cell": {"a": 4.705, "c": 23.32}, "sites": [["Sc", "6c", 0, 0, 0.1149], ["Sc", "6c", 0, 0, 0.3682], ["Ru", "3a", 0, 0, 0], ["Pd", "6c", 0, 0, 0.249], ["Sn", "3b", 0, 0, 0.5]], "relaxed_in": "r²SCAN", "starting_structure": "a calculated one from the Alexandria database"}, "ground_state": {"method": "r²SCAN", "program": "dft", "energy_above_hull_meV_per_atom": 61, "magnetic_order": "none"}, "notes_on_the_results": {"notes": ["By Löwdin's projections, Sn's valence shell holds 1.45 s and 3.43 p electrons, of which the p orbital along the axis of Vzz holds 1.14 electrons, and the two across it 1.14 each on average. These counts move charge from anions to cations, so they compare only between sites with like neighbours, and to about 0.03 electron. In our tests an imbalance of under 0.2 electron followed the gradient poorly. In a few test crystals an s electron was worth about +3.6 mm/s of shift, and a p electron −0.4."]}, "run_times": {"this_property": ["r²SCAN single point with electric field gradients, 2 runs (8 atoms): 9 s (1,372 k-points) and 12 s (2,916 k-points) on 16 vCPUs (AMD EPYC).", "r²SCAN single point (8 atoms, 784 k-points): 27 s on 4 vCPUs (AMD EPYC).", "Together these used 7.4 vCPU-minutes."]}}